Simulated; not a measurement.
{"formula": "Ge5F12", "space_group": "P2_1/c", "property": "refractive index and optical absorption", "method": {"name": "r²SCAN by independent particles, moved to HSE06's gap, without excitons, local fields, phonons or spin–orbit coupling", "program": "dft", "known_error": "In our tests on 54 crystals with direct gaps over 1.2 eV, it missed the refractive index measured below the gap by 3% on average, while Abbe numbers were about a quarter too high, and absorption near the edge was often only half the measured."}, "notes": ["Local fields would lower the index and the absorption most for light polarised perpendicular to its layers. In our tests on four layered semiconductors, that index less the one within the layers was 0.2 to 0.6 too high, so a large birefringence may be half the real one, and a small one many times too small or of the wrong sign.", "The onsets rest on HSE06's gap, which is too narrow in such halides, and leave out excitons, which lower a real edge and so take back part of that error. In our tests on five, that gap lay from 1.5 eV under the measured edge of absorption to 0.3 above it.", "Coordinates of k are in the reciprocal axes of the conventional cell.", "The remaining notes are on the crystal's structure and ground state.", "The gap of a halide in r²SCAN is typically 25 to 35% too narrow, by our tests."], "caution": "The crystal's structure or ground state is in some doubt; see the notes after the results.", "values": {"refractive_index_at_long_wavelengths": 1.63, "electronic_permittivity": 2.66, "refractive_index_at_589_nm": 1.66, "refractive_index_at_589_nm_by_polarisation": {"perpendicular to the ab plane": 1.65, "along b": 1.65, "along a": 1.66}, "birefringence_at_long_wavelengths": 0.009, "birefringence_at_589_nm": 0.01, "abbe_number": 35, "onset_of_direct_absorption_at_1_per_μm_eV": 5.89, "onset_above_band_gap_eV": 0.06, "onset_of_direct_absorption_at_10_per_μm_eV": 5.98, "direct_absorption_at_589_nm_per_μm": 0, "efficiency_of_an_ideal_solar_cell_0.5_μm_thick_by_direct_absorption_percent": 0.0}, "structure": {"cell": {"a": 8.447, "b": 7.688, "c": 7.903, "beta": 93.68}, "sites": [["Ge", "2a", 0, 0, 0], ["Ge", "4e", 0.2026, 0.0584, 0.6282], ["Ge", "4e", 0.3927, 0.6344, 0.6765], ["F", "4e", 0.0458, 0.1424, 0.1706], ["F", "4e", 0.1385, 0.6578, 0.5952], ["F", "4e", 0.1624, 0.0965, 0.8856], ["F", "4e", 0.3329, 0.567, 0.8811], ["F", "4e", 0.3473, 0.6247, 0.2324], ["F", "4e", 0.3717, 0.2045, 0.6664]], "relaxed_in": "r²SCAN", "starting_structure": "a calculated one from the Open Quantum Materials Database"}, "ground_state": {"method": "r²SCAN", "program": "dft", "energy_above_hull_meV_per_atom": 0, "magnetic_order": "none"}, "notes_on_the_results": {"notes": ["Every transition is moved up by 0.82 eV, which makes the least direct gap 5.89 eV, as in HSE06. The band gap in HSE06 is 5.83 eV, and without phonons nothing is absorbed between the two.", "The transition across r²SCAN's least direct gap, at a point near k = (0.29, 0.37, −0.5), is weak: its Kane energy 2|p|²/m is 0.38 eV, as a mean over polarisations. That is summed over the 2 transitions within about 0.03 eV of the lowest. The first transition at that point whose mean Kane energy is 1 eV or more lies 0.69 eV higher. But absorption is strong just above that gap, so the transition across the least direct gap doesn't describe the edge.", "The polarisations' onsets lie close together: their spread, from where one reaches 1 per μm to where all do, is 0.01 eV.", "Up to 13 eV, the mean ε₂, smoothed by 0.1 eV, has peaks of 4.7 at 7.2 eV and 2.6 at 9.0 eV.", "The remaining notes are on the crystal's structure and ground state.", "The crystal's relaxation moved far from the starting structure."]}, "run_times": {"this_property": ["HSE06 single point with band energies (34 atoms, 12 k-points, bands at 9 k-points): 90 s on 16 vCPUs (Intel Xeon).", "r²SCAN single point with independent-particle optics (34 atoms, 36 k-points, 18-point k-mesh for the optics, 261 bands, k·p interpolation between the k-points): 53 s on 16 vCPUs (Intel Xeon).", "r²SCAN single point with independent-particle optics (34 atoms, 36 k-points, 1 k-point for the optics, 67 empty bands): 16 s on 16 vCPUs (Intel Xeon).", "Together these used 42 vCPU-minutes."]}}